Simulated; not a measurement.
{"formula": "FrNp2F8", "space_group": "C2/m", "property": "relaxed structure and formation energy", "method": {"name": "r²SCAN", "program": "dft", "known_error": "On compounds of Pa to Cm in our tests, with or without rVV10, it missed over 50 measured formation enthalpies by 0.07 to 0.08 eV per atom and 147 volumes by 2.2% on average."}, "notes": ["DFT took every step of the relaxation. No distortion of lower symmetry was looked for, except any that an order of spins or orbitals brings, so the crystal may be unstable against one.", "The values with spin–orbit coupling rest on a further run, with no atom moved and the spins started along c. All the others leave it out. With Pa to Cm we haven't tested the coupling's effect on the formation energy against measurement, and it can differ much between functionals and between programs.", "The hull is built from a list of measured and predicted phases of these elements, in the same method. Most of those were relaxed by a learned potential and then loosely by DFT, which in a few left the potential's cell as it was.", "The states at the Fermi level are averaged over about 0.1 eV.", "A label such as F1 counts that element's sites, in the structure's order.", "The formation energy is relative to bcc Fr (a calculated form, as the solid has never been made), α-Np and F₂ molecules.", "Our list of phases has no other structure of this formula, so none was compared.", "Nearly all the compounds of Fr from which the hull is built are copies of like elements' compounds, so a missing competing phase is likelier than usual.", "A partly filled 5f shell has several states in r²SCAN, and a calculation can end in one that is up to 0.1 eV per atom above the lowest, with another gap and another ranking of the magnetic orders.", "The moments on neptunium are the spins alone, without the orbital moment, which opposes the spin and is usually as large or larger. The real moments on neptunium, and their order, may be quite different, or they may vanish.", "Francium and neptunium have no stable isotopes, so this crystal is radioactive.", "r²SCAN can give a metal moments that are too large, or that the real one lacks, and can choose the wrong order."], "caution": "Some of these results are doubtful; see the notes after them.", "structure": {"cell": {"a": 7.269, "b": 11.358, "c": 4.549, "beta": 97.29}, "sites": [["Fr", "2a", 0, 0, 0], ["Np", "4h", 0, 0.3252, 0.5], ["F", "4g", 0, 0.2802, 0], ["F", "4i", 0.4095, 0, 0.251], ["F", "8j", 0.189, 0.1528, 0.5625]], "relaxed_in": "r²SCAN", "before_relaxation": {"source": "a guess, made by putting other elements into another crystal's structure, with its cell estimated from like compounds, by learned potentials and a fit to DFT's volumes", "space_group": "C2/m", "cell": {"a": 7.214, "b": 11.349, "c": 4.516, "beta": 96.53}, "sites": [["Fr", "2a", 0, 0, 0], ["Np", "4h", 0, 0.3258, 0.5], ["F", "4g", 0, 0.2803, 0], ["F", "4i", 0.4067, 0, 0.2503], ["F", "8j", 0.1873, 0.1511, 0.5586]]}}, "values": {"formation_energy_eV_per_atom": -3.917, "energy_above_hull_meV_per_atom": 2, "band_gap_eV": 0.0, "states_at_fermi_level_per_eV_per_atom": 0.77, "unenhanced_sommerfeld_coefficient_mJ_per_K2_per_mol_of_atoms": 1.81, "density_g_per_cm3": 7.57, "volume_Å3_per_atom": 16.93, "magnetic_order": "ferromagnetic", "kind_of_order_is_decided_in_this_method": false, "net_moment_μB_per_formula_unit": 7.0, "formation_energy_with_spin_orbit_eV_per_atom": -3.896, "band_gap_with_spin_orbit_eV": 0.0, "states_at_fermi_level_with_spin_orbit_per_eV_per_atom": 0.81, "dimensions_of_bonding": 3, "is_polar": false, "nearest_neighbours_Å": {"Np–F": 2.33, "Fr–F": 3.05}, "neighbours": {"Fr": "12 F at 3.05 to 3.25 Å [distorted FrF₁₂ cuboctahedron]", "Np": "8 F (4 at 2.33, 2 at 2.34 and 2 at 2.39 Å)", "F1": "2 Np at 2.33 Å (155° apart) and 1 Fr at 3.18 Å", "F2": "2 Np at 2.34 Å (116° apart) and 1 Fr at 3.05 Å", "F3": "2 Np at 2.33 and 2.39 Å (117° apart) and 2 Fr at 3.09 and 3.25 Å"}, "shortest_distances_of_other_pairs_Å": {"Np–Np": 3.97}, "lowest_mixture_of_other_formulas": [{"formula": "Fr2Np6F25", "space_group": "P6/mmm", "share_of_atoms": 0.375, "formation_energy_eV_per_atom": -3.939, "structure_is_by_analogy": true}, {"formula": "NpF3", "space_group": "P6_3cm", "share_of_atoms": 0.318, "formation_energy_eV_per_atom": -4.219, "structure_is_by_analogy": true}, {"formula": "Fr2NpF6", "space_group": "P-3m1", "share_of_atoms": 0.307, "formation_energy_eV_per_atom": -3.587, "structure_is_by_analogy": true}], "energy_above_that_mixture_meV_per_atom": 2}, "notes_on_the_results": {"notes": ["Through its 8 F, Np shares edges with 3 Np, and corners with 2 Np. That count leaves out Fr.", "The relaxed crystal is itself among the listed phases, one built by analogy with a form of CsNp₂F₈.", "The magnetic order is undecided, since the lowest states are too close to rank with confidence.", "A distortion to a lower symmetry strains the crystal by up to 0.3% and shifts atoms by up to 0.03 Å, which is averaged out in the structure that is given.", "Any gap is under 0.05 eV. Its Fermi level lies about 0.1 eV above a gap of about 0.5 eV, with 1 electron between them for every 11 atoms, and about 0.1 eV below a gap of about 1.1 eV, with 1 hole between them for every 11 atoms. r²SCAN puts the filled 5f levels of neptunium too high and the empty ones too low, which can close a gap, and then makes its magnetic order unreliable. Such salts are usually insulators, so the real crystal may well have a gap."]}, "run_times": {"relaxation_and_ground_state": ["r²SCAN single point (11 atoms, 60 k-points, spin-polarised): 94 s on 4 vCPUs (Intel Xeon).", "r²SCAN single point, 22 runs (spin-polarised): from 28 s (22 atoms, 75 k-points, light settings) to 9.6 min (22 atoms, 240 k-points) on 16 vCPUs (Intel Xeon), summing to 41 min.", "r²SCAN relaxation, 3 runs (spin-polarised): from 3.5 min (11 atoms, 200 k-points, 7 steps) to 21 min (22 atoms, 240 k-points, 4 steps) on 16 vCPUs (Intel Xeon), summing to 40 min.", "r²SCAN single point with band energies, 3 runs (11 atoms, 528 k-points, spin-polarised): from 2.8 min (bands at 38 k-points) to 4.2 min (bands at 634 k-points) on 16 vCPUs (Intel Xeon), summing to 11 min.", "r²SCAN single point with density of states (11 atoms, 120 k-points, 960-point k-mesh for the density of states, spin-polarised): 73 s on 16 vCPUs (Intel Xeon).", "r²SCAN+SOC single point with density of states (11 atoms, 120 k-points, 960-point k-mesh for the density of states): 9.1 min on 16 vCPUs (Intel Xeon).", "Together these used 27 vCPU-hours."]}}